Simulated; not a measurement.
{"formula": "Tl2Ni(SO4)2·6H2O", "space_group": "P2_1/c", "property": "electronic permittivity and Born charges", "method": {"name": "HSE06 perturbation theory, with the ions held, on the structure from r²SCAN+U (U = 2.4 eV on Ni), in its magnetic order", "program": "dft", "known_error": "In our tests of HSE06 on 15 magnetic insulators, beside four in which it gave no value or didn't finish, the electronic permittivity was typically 6% from the measured one, and no crystal's mean error was much over 10%, except in two compounds of Eu, whose values were 20 and 51% too high, but no tested crystal was molecular or hydrogen-bonded."}, "notes": ["The indices and the reflectance, at normal incidence, hold well below the gap and above the vibrations, and the polarisability is by Clausius and Mossotti's relation. A single permittivity is a mean over directions, and the single index and the reflectance follow from the mean electronic permittivity. The principal indices are listed lowest first, and the birefringence is their spread.", "Tensors have x along a and y in the plane of a and b, and a Born tensor is that of the atom at its site's listed position, with a row for each direction of the field. An element's sites are numbered in the structure's order.", "The structure's stability wasn't tested in HSE06.", "The values leave out spin–orbit coupling.", "The remaining notes are on the crystal's structure and ground state.", "In our tests on oxides of divalent Mn or Ni, the gap in r²SCAN with a U was mostly too narrow, by up to 1.8 eV.", "With spin–orbit coupling a gap in r²SCAN+U is usually too narrow, so it needn't be nearer the real one than the gap without.", "r²SCAN+U can choose the wrong magnetic order, or give one to a crystal that really has none."], "caution": "The crystal's structure or ground state is in some doubt; see the notes after the results.", "values": {"electronic_permittivity": 2.57, "refractive_index": 1.6, "principal_refractive_indices": [1.592, 1.608, 1.61], "birefringence": 0.019, "reflectance_below_the_gap": 0.054, "electronic_polarisability_Å3_per_formula_unit": 27.4, "electronic_permittivity_tensor": [[2.59, 0, -0.02], [0, 2.58, 0], [-0.02, 0, 2.54]], "born_charges_e": [{"site": "Tl", "mean": 1.66, "tensor": [[1.63, 0.05, -0.01], [0.05, 1.79, 0.09], [-0.07, 0.06, 1.55]]}, {"site": "Ni", "mean": 2.02, "tensor": [[1.82, -0.05, 0.03], [-0.14, 2.07, 0.03], [0.01, -0.06, 2.16]]}, {"site": "H1", "mean": 0.62, "tensor": [[0.43, -0.29, -0.07], [-0.17, 1.08, 0.23], [-0.07, 0.25, 0.34]]}, {"site": "H2", "mean": 0.66, "tensor": [[0.48, -0.06, 0.17], [-0.03, 0.28, -0.08], [0.22, -0.22, 1.22]]}, {"site": "H3", "mean": 0.6, "tensor": [[0.79, -0.17, -0.42], [-0.11, 0.39, 0.06], [-0.38, 0.09, 0.61]]}, {"site": "H4", "mean": 0.63, "tensor": [[1.06, -0.13, 0.28], [-0.03, 0.41, -0.04], [0.39, -0.09, 0.42]]}, {"site": "H5", "mean": 0.65, "tensor": [[0.3, 0.1, 0.08], [0.11, 1.22, 0.29], [0.07, 0.26, 0.45]]}, {"site": "H6", "mean": 0.63, "tensor": [[0.5, -0.08, -0.29], [-0.04, 0.33, -0.04], [-0.33, 0.02, 1.06]]}, {"site": "S", "mean": 3.51, "tensor": [[3.88, 0, -0.16], [-0.04, 3.56, -0.24], [0.13, 0, 3.09]]}, {"site": "O1", "mean": -1.2, "tensor": [[-1.0, -0.03, 0.22], [-0.04, -1.18, 0.03], [0.17, 0.01, -1.42]]}, {"site": "O2", "mean": -1.66, "tensor": [[-2.53, 0.47, 0.17], [0.46, -1.32, -0.06], [0.08, -0.09, -1.14]]}, {"site": "O3", "mean": -1.13, "tensor": [[-1.26, -0.04, -0.03], [-0.12, -1.12, -0.18], [-0.09, -0.14, -1.01]]}, {"site": "O4", "mean": -1.55, "tensor": [[-1.18, 0.02, 0.07], [0, -1.43, -0.39], [-0.06, -0.4, -2.04]]}, {"site": "O5", "mean": -1.13, "tensor": [[-1.07, -0.13, 0.07], [-0.16, -1.17, -0.13], [0.12, -0.19, -1.14]]}, {"site": "O6", "mean": -1.66, "tensor": [[-1.31, 0.13, -0.25], [0.2, -1.76, 0.53], [-0.32, 0.43, -1.91]]}, {"site": "O7", "mean": -1.64, "tensor": [[-1.63, -0.59, 0.17], [-0.5, -2.13, -0.03], [0.12, -0.04, -1.16]]}]}, "measured": ["Measured: refractive index 1.6024 (Tutton's salt, at 589 nm, least principal value).", "Measured: refractive index 1.6224 (at 589 nm, greatest principal value).", "Measured: size of the birefringence 0.02 (monoclinic Tutton's salt, single crystal, at 589 nm)."], "structure": {"cell": {"a": 6.211, "b": 12.309, "c": 9.095, "beta": 106.15}, "sites": [["Tl", "4e", 0.3494, 0.1497, 0.634], ["Ni", "2a", 0, 0, 0], ["H", "4e", -0.004, 0.1867, 0.8566], ["H", "4e", 0.0704, 0.5964, 0.7701], ["H", "4e", 0.0885, 0.1243, 0.2463], ["H", "4e", 0.3181, 0.0913, 0.2139], ["H", "4e", 0.3212, 0.6433, 0.5254], ["H", "4e", 0.3399, 0.5565, 0.4054], ["S", "4e", 0.2661, 0.6346, 0.0925], ["O", "4e", 0.0278, 0.1114, 0.8333], ["O", "4e", 0.0532, 0.6743, 0.1186], ["O", "4e", 0.161, 0.1109, 0.1652], ["O", "4e", 0.2198, 0.5669, 0.9531], ["O", "4e", 0.3007, 0.5654, 0.5018], ["O", "4e", 0.3903, 0.5674, 0.2253], ["O", "4e", 0.4082, 0.7287, 0.0786]], "relaxed_in": "r²SCAN+U (U = 2.4 eV on Ni)", "starting_structure": "a calculated one from the Materials Project"}, "ground_state": {"method": "r²SCAN+U", "program": "dft", "energy_above_hull_meV_per_atom": 0, "magnetic_order": "ferromagnetic", "kind_of_order_is_decided_in_this_method": false}, "notes_on_the_results": {"notes": ["The remaining notes are on the crystal's structure and ground state.", "The magnetic order is undecided, since the lowest states are too close to rank with confidence.", "The gap depends on the order: in r²SCAN+U and on the same k-points, another state, with opposed spins and no net moment, has a gap that is 0.08 eV wider.", "The ground state's band edges weren't searched for again with spin–orbit coupling, so its gap with that may be too wide."]}, "run_times": {"this_property": ["HSE06 single point (62 atoms, 6 k-points, spin-polarised): 1.8 min on 16 vCPUs (Intel Xeon).", "HSE06 DFPT permittivity and Born charges with their ground state (62 atoms, 6 k-points, further k-points of its own for the field's response, spin-polarised): 14 min on 32 vCPUs (Intel Xeon).", "Together these used 8.1 vCPU-hours."]}}